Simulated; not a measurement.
{"what": "the F 1s, Ga 2p, Al 2p and O 1s XPS lines at a defect", "defect": "a dangling bond on Ga, backed by two As and one O", "passivant": "F", "place": "0.3 Å into the In₀.₅Ga₀.₅As from interface 2, the lower cation-terminated (001) face of In₀.₅Ga₀.₅As under Al₂O₃", "stack": "Al₂O₃ on cation-terminated In₀.₅Ga₀.₅As(001)", "series": ["XPS lines: F on the dangling bonds in a stack of Al₂O₃ on cation-terminated In₀.₅Ga₀.₅As(001)"], "model": "The clean cell has 262 atoms and is 11.8 × 11.7 Å in the plane. It repeats 19 Å of In₀.₅Ga₀.₅As and 13 Å of amorphous Al₂O₃, with no vacuum. The cell is a periodic stack of 19 Å of In₀.₅Ga₀.₅As(001), at its own r²SCAN lattice in the plane, and 13 Å of amorphous Al₂O₃, of about 3.2 g/cm³. The alloy is ordered, with In and Ga in alternate planes that are normal to the interface. The channel's two faces have 19 In–O, 14 Ga–O and 2 Ga–H bonds. The film has just enough oxygen to close every shell. The learned potentials NEP89 and PET-MAD melted the film and cooled it over about 140 ps, with restraints that kept the faces' chosen bonds, the layers and a small dipole, and kept it from crystallising. It was chosen from several such quenches for a clean gap and a weak field in the channel, in r²SCAN. r²SCAN made and undid 12 defects in it, to let it settle, and relaxed its atoms and its period. A real interface has many local structures, and this is only one model. The disorder of so small a cell leaves a built-in field of about 0.5 V/nm in the film, in HSE06, which shifts its levels with depth.", "method": "XPS binding energies by ΔSCF in VASP 6.6.1, with plane waves to 420 eV and PAW potentials, in the screened hybrid HSE06, the meta-GGA r²SCAN and the GGA PBEsol, each self-consistent. A binding energy is the total energy with one core electron taken from one atom, less the ground state's, with the atoms held. The valence electrons relax about the hole. The hole is spherical and has no spin, and the other core electrons are frozen, so there are no multiplets, spin–orbit splittings, satellites or widths. The structures were relaxed beforehand in our DFT code's HSE06. The runs have the one k-point (¼, ¼, ¼). The electron leaves the cell, and the hole's periodic images are removed by this study's own solution of Komsa and Pasquarello's model, with the layers' calculated optical permittivities. That leaves a lone hole at its nearest interface, with the thick layer on each side going on for ever, and with any layer of under 8.5 Å between them as it is. No layer has free carriers. The defect has the lowest form that a search found near its site, from starts that were built by rule or proposed by learned potentials. It's named as it was built, and its bonds show what it became. Only a few of the added and near atoms have a hole. Most near ones were picked for a bond to an added atom or for the largest change of their potential in our DFT code, so they aren't typical. Each charge has the spin that a search for lower electronic states found in our DFT code, and keeps it with the hole. Of the charges that stayed at the defect, those given are up to three that HSE06 has lowest as the Fermi level crosses the gap of In₀.₅Ga₀.₅As, with the one at its top, and the neutral one of a bare O vacancy. None under −4 was tried, and those over +4 only for some impurities and added protons. The defect's own images are removed by that model too, with static permittivities, and its cell is lined up with the clean stack at the far atoms. The PAW files are Al_GW, As_GW, F, Ga_d, H, In_d and O. VASP's warning from BRMIX comes once, as a charged cell's run starts from neutral atoms' densities, and is harmless there. Where mixing didn't settle, a run went on by direct minimisation, and any error from FEXCP is that first try's.", "known_errors": "Against measurements, this study's HSE06 values (r²SCAN's at metals) were off on average by 0.32 eV (28.4%) in 55 shifts of atoms at interfaces or defects (with the right sign in 50 of the 51 of 0.3 eV or more), 0.33 eV (12.1%) in 16 shifts between layers (with the right sign in 16 of the 16 of 0.3 eV or more) and 0.42 eV (42% of a typical shift of 1 eV) in 38 lines counted from another element's or from a metal's Fermi level. Our marks are 25% with nine right signs in ten for each of the first two groups, and 0.5 eV for the third. By those, the first misses. Without GeO₂'s values, whose miss led us to change Ge's PAW file, the first group was 0.29 eV (26.6%) off, and the first misses. 49 more measured values have no calculated one. A measured peak's assignment to a bonding is itself often inferred, and some were measured on another shell, as Ga's and Ge's 3d. Of the shifts in the first two groups, Ga's 6 were 0.39 eV (55%) off, too small; O's 12 were 0.50 eV (32.1%) off. As a test of the frozen core, HSE06's shifts between gas molecules were set against all-electron ΔSCF in PySCF: F 1s was, on average over 9 shifts, 0.05 eV (3%) off, mostly too large; Ga 2p was, on average over 2 shifts, 0.08 eV (5%) too large; Al 2p was, on average over 2 shifts, 0.15 eV (12%) off; O 1s was, on average over 15 shifts, 0.02 eV (1%) off. In r²SCAN, a cell of twice the area moved six shifts in three clean stacks by up to 0.04 eV (4% of a shift of 1 eV), and a 4 × 4 mesh of k-points by up to 0.01. A shift between two layers includes this model's interface dipole. Its error can only be judged from the band offsets, which have the functional's own error too. In our DFT code's HSE06 its barrier for holes from In₀.₅Ga₀.₅As into amorphous Al₂O₃, as a mean over its interfaces, is 0.50 eV (19%) under one laboratory's measurement. Over this study's defects the size checks average 0.02, 0.03 and 0.07 eV at charges 0, ±1 and ±2 (about 9, 3 and 6% of the initial-state changes), though far-reaching forms have none. At ±3 and ±4, where few have one, the correction for the defect's images averages 0.4 eV (25%). No higher charge has one, so those are the least sure. ", "conventions": "A shift is positive where the binding energy is higher, and counts from a layer's mean line in the clean stack: Ga 2p from that of the In₀.₅Ga₀.₅As and Al 2p and O 1s from that of the amorphous Al₂O₃. A mean line is that of the layer's regular inner atoms, with their mean initial state and the mean screening of up to three of them. A shift's initial-state part is that of the core's Kohn–Sham level in the ground state, and its final-state part is the rest, which comes from how the hole is screened. Each binding energy is calculated as a difference from the same line in a gas, and put on an absolute scale by the measured F 1s at 694.23 eV in HF (as given in Huang, J. Chem. Theory Comput., 20, 7990, 2024), Al 2p at 79.33 eV in Al(C₅H₇O₂)₃ (as given in Schaaf, Lawrence Berkeley Laboratory preprint LBL-4176, 1975, on an old scale that is probably about 0.2 eV low) and O 1s at 539.9 eV in H₂O (as given in Huang, J. Chem. Theory Comput., 20, 7990, 2024). A shift uses no measured value. The valence edge of In₀.₅Ga₀.₅As is its bulk's, at the layer's middle in the clean stack, in each functional's own bands, and a crystal's includes spin–orbit coupling. Its distance from this cell's last filled level is our DFT code's, with r²SCAN's for PBEsol. A measurement from the Fermi level is higher by that level's height over the edge. An IAO charge is an atom's charge in our DFT code's intrinsic atomic orbitals, in HSE06, without the hole. Atoms keep their numbers in the clean stack. A depth counts from the plane that divides two layers, which an interface's own atoms can lie on either side of. Interface 1 is the upper cation-terminated (001) face of In₀.₅Ga₀.₅As under Al₂O₃. Interface 2 is the lower cation-terminated (001) face of In₀.₅Ga₀.₅As under Al₂O₃. Added atoms follow the last. A change is an atom's binding energy with the defect, less its own in the clean stack. Places in Å count from the defect's centre, with z across the layers.", "mean_lines_of_the_clean_stack": [{"line": "Ga 2p", "layer": "In₀.₅Ga₀.₅As", "inner_atoms": 20, "of_which_a_hole_counts_in_the_mean": 1, "shift_eV": "the zero", "Ga 2p binding energy from the valence edge of In₀.₅Ga₀.₅As, less that of gaseous GaCl₃ from the vacuum, eV": {"HSE06": -9.54, "r²SCAN": -9.33, "PBEsol": -9.05}, "standard_deviation_of_their_initial_state_shifts_in_PBEsol_eV": 0.04, "slope_of_the_layer's_initial_state_shifts_along_z_in_PBEsol_eV_per_nm": 0.04, "part of the line that is screening by the other layers, in the continuum model, eV": 0.02}, {"line": "Al 2p", "layer": "amorphous Al₂O₃", "inner_atoms": 35, "of_which_a_hole_counts_in_the_mean": 3, "shift_eV": "the zero", "Al 2p binding energy from the valence edge of In₀.₅Ga₀.₅As, eV": {"HSE06": 74.05, "r²SCAN": 74.25, "PBEsol": 74.39}, "standard_deviation_of_their_initial_state_shifts_in_PBEsol_eV": 0.31, "slope_of_the_layer's_initial_state_shifts_along_z_in_PBEsol_eV_per_nm": -0.34, "part of the line that is screening by the other layers, in the continuum model, eV": -0.18}, {"line": "O 1s", "layer": "amorphous Al₂O₃", "inner_atoms": 50, "of_which_a_hole_counts_in_the_mean": 3, "shift_eV": "the zero", "O 1s binding energy from the valence edge of In₀.₅Ga₀.₅As, eV": {"HSE06": 530.66, "r²SCAN": 530.93, "PBEsol": 531.13}, "standard_deviation_of_their_initial_state_shifts_in_PBEsol_eV": 0.35, "slope_of_the_layer's_initial_state_shifts_along_z_in_PBEsol_eV_per_nm": -0.34, "part of the line that is screening by the other layers, in the continuum model, eV": -0.15}], "the_same_atoms_in_the_clean_stack": [{"atom": "Ga2", "place": "0.5 Å into the In₀.₅Ga₀.₅As from interface 2", "bonds_angstrom": {"H122": 1.566, "O118": 1.856, "As9": 2.485, "As10": 2.586}, "iao_charge": 0.48, "Ga 2p shift, eV": {"HSE06": -0.42, "r²SCAN": -0.4, "PBEsol": -0.41}, "parts_of_PBEsol's_shift_eV": {"initial_state": -0.87, "final_state": 0.46}}, {"atom": "Al258", "place": "2.4 Å into the amorphous Al₂O₃ from interface 2", "bonds_angstrom": {"O121": 1.8, "O156": 1.831, "O262": 1.856, "O249": 1.935, "O236": 1.945}, "iao_charge": 1.31, "Al 2p shift, eV": {"HSE06": -0.34, "r²SCAN": -0.33, "PBEsol": -0.33}, "parts_of_PBEsol's_shift_eV": {"initial_state": -0.17, "final_state": -0.16}}, {"atom": "O262", "place": "2.7 Å into the amorphous Al₂O₃ from interface 2", "bonds_angstrom": {"Al142": 1.734, "Al190": 1.802, "Al258": 1.856}, "bond_angles_degrees": [96, 102, 148], "iao_charge": -0.92, "O 1s shift, eV": {"HSE06": -0.9, "r²SCAN": -0.91, "PBEsol": -0.84}, "parts_of_PBEsol's_shift_eV": {"initial_state": -0.71, "final_state": -0.13}}], "with_the_defect": [{"charge": "0", "net_spin_moment_mu_B": 0, "Fermi levels at which our DFT code's HSE06 has it lowest of the charges that stayed at the defect, in eV over the valence edge of In₀.₅Ga₀.₅As where that layer comes nearest, in a gap of 0.52 eV": [0.0, 0.52], "place": "at interface 2", "new_bonds_angstrom": {"Ga2–F263": 1.87, "Al258–F263": 2.1}, "atoms_with_a_hole": [{"atom": "F263", "which": "added", "place": "0.5 Å into the amorphous Al₂O₃ from interface 2", "bonds_angstrom": {"Ga2": 1.866, "Al258": 2.105}, "bond_angles_degrees": [120], "iao_charge": -0.5, "F 1s binding energy from the valence edge of In₀.₅Ga₀.₅As, eV": {"HSE06": 683.74, "r²SCAN": 684.05, "PBEsol": 684.16}}, {"atom": "Ga2", "which": "bonded to the added F", "place": "0.6 Å into the In₀.₅Ga₀.₅As from interface 2", "bonds_angstrom": {"O118": 1.836, "F263": 1.866, "As9": 2.449, "As10": 2.538}, "iao_charge": 0.75, "Ga 2p shift, eV": {"HSE06": 0.06, "r²SCAN": 0.03, "PBEsol": -0.03}, "parts_of_PBEsol's_shift_eV": {"initial_state": -0.72, "final_state": 0.69}, "change_eV": {"HSE06": 0.48, "r²SCAN": 0.43, "PBEsol": 0.39}, "parts_of_PBEsol's_change_eV": {"initial_state": 0.14, "final_state": 0.25}}, {"atom": "Al258", "which": "bonded to the added F", "place": "2.3 Å into the amorphous Al₂O₃ from interface 2", "bonds_angstrom": {"O121": 1.828, "O262": 1.876, "O156": 1.915, "O249": 1.938, "O236": 1.953, "F263": 2.105}, "iao_charge": 1.31, "Al 2p shift, eV": {"HSE06": -0.31, "r²SCAN": -0.3, "PBEsol": -0.33}, "parts_of_PBEsol's_shift_eV": {"initial_state": -0.2, "final_state": -0.13}, "change_eV": {"HSE06": 0.03, "r²SCAN": 0.03, "PBEsol": 0.0}, "parts_of_PBEsol's_change_eV": {"initial_state": -0.03, "final_state": 0.03}}, {"atom": "O262", "which": "3.5 Å from the defect's centre", "place": "2.8 Å into the amorphous Al₂O₃ from interface 2", "bonds_angstrom": {"Al142": 1.72, "Al190": 1.776, "Al258": 1.876}, "bond_angles_degrees": [95, 103, 154], "iao_charge": -0.93, "O 1s shift, eV": {"HSE06": -1.15, "r²SCAN": -1.15, "PBEsol": -1.08}, "parts_of_PBEsol's_shift_eV": {"initial_state": -1.09, "final_state": 0.01}, "change_eV": {"HSE06": -0.25, "r²SCAN": -0.25, "PBEsol": -0.24}, "parts_of_PBEsol's_change_eV": {"initial_state": -0.38, "final_state": 0.14}}], "near_atoms_angstrom": {"F263": [0.52, -0.52, -0.58], "Ga2": [-0.52, 0.52, 0.58], "O118": [-2.03, 1.26, -0.16], "O121": [-1.84, -1.24, -1.32], "Al258": [-0.32, -1.32, -2.33], "As9": [-1.48, -1.16, 2.08], "As10": [1.31, 1.91, 1.66], "O249": [-0.34, 0.51, -2.98], "Al197": [-2.89, 0.17, -1.22], "O262": [1.48, -1.25, -2.87], "In1": [-2.62, -2.67, 0.22], "O236": [0.28, -3.16, -2.04], "Al142": [1.39, 0.33, -3.52], "In5": [3.02, -2.71, 0.61], "O153": [2.79, 1.28, -2.76], "O125": [3.03, -3.05, -1.42], "In17": [-3.08, 0.43, 3.35], "Al190": [1.94, -2.97, -2.9], "Ga20": [-0.01, 3.27, 3.34]}, "PBEsol's initial-state changes of the near atoms' lines, with no hole, eV": {"Ga2 2p": 0.14, "O118 1s": 0.1, "O121 1s": -0.23, "Al258 2p": -0.03, "As9 3d": 0.07, "As10 3d": 0.17, "O249 1s": -0.14, "Al197 2p": -0.08, "O262 1s": -0.38, "In1 3d": -0.06, "O236 1s": -0.13, "Al142 2p": -0.18, "In5 3d": -0.02, "O153 1s": -0.07, "O125 1s": -0.06, "In17 3d": 0.04, "Al190 2p": -0.21, "Ga20 2p": 0.09}}], "agreement_of_the_functionals_on_the_changes": {"margin": 0.1, "all methods": {"on_each_atom's_sign": {"agree": 2, "disagree": 0, "too_close_to_tell": 1}, "on_each_pair's_order": {"agree": 3, "disagree": 0}}, "r²SCAN against HSE06": {"on_each_atom's_sign": {"agree": 2, "disagree": 0, "too_close_to_tell": 1}, "on_each_pair's_order": {"agree": 3, "disagree": 0}, "mean_difference": -0.0167, "mean_absolute_difference_as_percent_of_the_mean_size": 6.6, "mean_absolute_difference_in_changes_between_atoms_as_percent_of_their_mean_size": 6.8}, "PBEsol against HSE06": {"on_each_atom's_sign": {"agree": 2, "disagree": 0, "too_close_to_tell": 1}, "on_each_pair's_order": {"agree": 3, "disagree": 0}, "mean_difference": -0.0367, "mean_absolute_difference_as_percent_of_the_mean_size": 17.1, "mean_absolute_difference_in_changes_between_atoms_as_percent_of_their_mean_size": 13.7}}, "median minutes for one hole on 32 CPUs, with each functional starting from the last one's orbitals": {"PBEsol": 6.5, "r²SCAN": 8.6, "HSE06": 48.2}, "run_times": ["single points of the ground state in VASP, in PBEsol, then r²SCAN, then HSE06, 2 runs (262 atoms): 4,289 to 5,646 s each on 32 vCPUs (AMD EPYC, Intel Xeon).", "single points with a core hole in VASP, in PBEsol, then r²SCAN, then HSE06, 14 runs (262 atoms): 2,588 to 7,361 s each on 32 vCPUs (AMD EPYC, Intel Xeon)."]}